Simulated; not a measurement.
{"formula": "MgCuSn", "space_group": "P6_3mc", "property": "electric field gradients and quadrupole couplings", "method": {"name": "r²SCAN", "program": "dft", "known_error": "In our tests on 74 crystals, 83 quadrupole couplings of various elements lay typically 10% from the measured ones, and within 25% four times in five, though small ones can be far off."}, "notes": ["Spin–orbit coupling is left out, which can move the gradients at and beside Sn. In our tests it moved some heavy elements' by next to nothing, and Bi's in Bi₂Se₃ by over half."], "caution": "Some of these results are doubtful; see the notes after them.", "values": {"sites": null}, "structure": {"cell": {"a": 4.342, "c": 7.138}, "sites": [["Mg", "2a", 0, 0, 0], ["Cu", "2b", "1/3", "2/3", 0.1395], ["Sn", "2b", "1/3", "2/3", 0.7621]], "relaxed_in": "r²SCAN", "starting_structure": "a calculated one from the Open Quantum Materials Database"}, "ground_state": {"method": "r²SCAN", "program": "dft", "energy_above_hull_meV_per_atom": 94, "magnetic_order": "none"}, "notes_on_the_results": {"notes": ["The gradients are for atoms at rest. Vzz is the tensor's principal value of largest size, in 10²¹ V/m², and η its asymmetry. C_Q is the size of eQVzz/h, for ⁶³Cu, which has spin 3/2 and Q = −220 mb (Stone, IAEA, INDC(NDS)-0833, 2021). None is given as a value, since a gradient at Cu didn't settle.", "The gradient at Cu didn't settle, since its Vzz of about −0.20 changes by 0.05 on a coarser mesh of k-points.", "Vzz at other sites: Mg +0.85, Sn +2.04.", "At another element's site that isn't called unsure, a coarser mesh of k-points may change the gradient by up to a quarter, or by 0.04 × 10²¹ V/m² where it is small.", "The remaining notes are on the crystal's structure and ground state.", "The crystal lies 94 meV per atom above another structure of this formula, one from the Materials Project in space group F-43m."]}, "run_times": {"this_property": ["r²SCAN single point with electric field gradients (6 atoms, 4,332 k-points): 8 s on 16 vCPUs (AMD EPYC).", "r²SCAN single point with electric field gradients (6 atoms, 2,025 k-points): 35 s on 4 vCPUs (Intel Xeon).", "Together these used 4.5 vCPU-minutes."]}}